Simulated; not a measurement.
{"formula": "W3Fe3C", "space_group": "Fd-3m", "property": "electron–phonon coupling and superconductivity", "method": {"name": "An attempt at harmonic phonons and their coupling to the electrons by linear response in r²SCAN, without spin–orbit coupling, and then at the isotropic Eliashberg equations, with an assumed μ* of 0.13, the conventional value (arXiv:cond-mat/9604124), which we take at the phonons' root mean square energy", "program": "dft", "known_error": "In our tests on 39 superconductors it gave 0.3 to 5.5 times the measured transition temperature, and typically 1.3 times, on 20 its λ was typically 1.5 times the value inferred from experiment, and a few metals that hardly superconduct, or don't, got transitions of up to 12 K."}, "notes": ["The DFT code relaxed the crystal again in r²SCAN, where its volume is 5.3% smaller and its atoms move by up to 0.12 Å. Linear response gave its harmonic phonons and their coupling to the electrons, on a mesh that stands for a supercell 16 Å wide. The electrons' smearing of 0.4 eV, with which the phonons were calculated, can hide a weak charge-density wave. For the sums over the Fermi surface, the phonons and their coupling were interpolated onto a much denser mesh.", "Spin–orbit coupling is left out, which may matter with W.", "The remaining notes are on the crystal's structure and ground state.", "r²SCAN puts the magnetic metals Cr, Fe and Co too low in energy beside many of their compounds, so one that has been made can seem unstable, most of all where that element is among its competing phases.", "r²SCAN can give a metal moments that are too large, or that the real one lacks, and can choose the wrong order."], "caution": "Some of these results are doubtful; see the notes after them.", "structure": {"origin_choice": 2, "cell": {"a": 11.174}, "sites": [["W", "48f", 0.4313, 0.125, 0.125], ["Fe", "16c", 0, 0, 0], ["Fe", "32e", 0.2069, 0.2069, 0.2069], ["C", "16d", 0.5, 0.5, 0.5]], "relaxed_in": "r²SCAN", "starting_structure": "a calculated one from the Materials Project"}, "values": {"electron_phonon_coupling_lambda": null, "superconducting_temperature_K": null}, "ground_state": {"method": "r²SCAN", "program": "dft", "energy_above_hull_meV_per_atom": 91, "magnetic_order": "ferromagnetic"}, "notes_on_the_results": {"notes": ["No value is given. The ground state has moments, which a run in PBEsol didn't keep, and this calculation is of the crystal without them.", "The run's numbers follow all the same. They may be far off.", "Coupling: λ = 0.48, with 0.75 states per eV per atom at r²SCAN's Fermi level. The phonons that couple have a logarithmic mean of 19.9 meV and a root mean square of 28.2 meV, so λ⟨ω²⟩ = 385 meV². That product goes inversely as the mass of the atoms that move, so it weighs light atoms most, and compares the strength of scattering only between crystals of like masses. The highest phonon is 85.1 meV.", "Phonons under 18.3 meV give half of λ. By wavevector, the 48% of the zone that couples most strongly gives half. The three lowest of the 84 branches give 7%. By the atoms that move, W gives 0.28, Fe gives 0.18 and C gives 0.03.", "Transition: the isotropic Eliashberg equations give 1.3 K with an assumed repulsion of μ* = 0.13 at the phonons' root mean square energy, 2.2 K with 0.10 and 0.65 K with 0.16. McMillan's formula gives 1.4 K, and Allen and Dynes's 1.5 K.", "The anisotropic equations, which let the gap vary over the Fermi surface as it can in a clean crystal, and follow the density of states away from the Fermi level, give 1.3 K. At a quarter of that temperature, the middle 90% of the states at the Fermi level have gaps of 0.16 to 0.24 meV, a spread of 39% of their mean.", "The coupling makes the electrons 1 + λ = 1.48 times as heavy, and with that their heat capacity over the temperature is γ = 18.27 mJ/(mol K²) per formula unit. The bands alone give a plasma energy of E = 2.2 eV and a Fermi speed of v = 0.17 × 10⁶ m/s, in the mean over directions. Without defects, the London penetration depth is then ħc√(1 + λ)/E = 110 nm. Mitrović's fit gives a superconducting gap of Δ = 0.195 meV for the isotropic transition, and so a coherence length of ħv/(πΔ(1 + λ)) = 124 nm.", "With an eighth of the points on the mesh for the Fermi surface, λ comes out within 1%, and the transition within 0.1 K. The density of states on the mesh for the Fermi surface is 8% below the converged one, so λ is probably about as much too low. The figure that is given for the states at the Fermi level is the converged one, and not the mesh's. There were 2 runs, in which the phonons' mesh, the k-points and the Fermi surface's mesh stood for supercells of the following widths. At 16, 31 and 93 Å, the Fermi surface wasn't well resolved, and λ was 0.49. The run at 16, 31 and 124 Å gave this result. The phonons' own mesh wasn't refined."]}, "run_times": {"this_property": ["r²SCAN single point (28 atoms, 3×3×3 k-mesh): 24 s on 4 vCPUs (Intel Xeon).", "r²SCAN single point (28 atoms, 7×7×7 k-mesh): 33 s on 16 vCPUs (Intel Xeon).", "r²SCAN relaxation (28 atoms, 5×5×5 k-mesh, 7 steps): 18 s on 16 vCPUs (Intel Xeon).", "r²SCAN DFPT electron–phonon coupling with its ground state, Boltzmann resistivity and Eliashberg equations, 2 runs (28 atoms, 4×4×4 k-mesh, 2×2×2 q-mesh): 38 min (16×16×16 fine k- and q-mesh) and 45 min (12×12×12 fine k- and q-mesh) on 60 vCPUs (Intel Xeon).", "Together these used 83 vCPU-hours."]}}